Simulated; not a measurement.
{"property": "formation energy and charge levels of a defect in a 2D semiconductor or insulator", "host": "monolayer SnS₂ (1T)", "formula": "SnS2", "defect": "I on a site of S", "symbol": "I_S", "series": ["Atoms on a site of S, in monolayer SnS₂, with what is put in changing", "Monolayers with I on the site of an anion, with the host changing"], "method": "Plane-wave PAW DFT in our DFT code, on a free-standing monolayer that repeats only in its plane, with no symmetry and no vibrations. r²SCAN+rVV10 made 61 rough relaxations in a cell of 36 sites at one k-point, from different sites, remade bonds, random moves and net spins, and from the lowest neutral shapes among 120 relaxations in the learned potential PET-MAD and in another. r²SCAN+rVV10 relaxed the lowest few at each charge in the main cell of 108 sites at Γ, and HSE06, which has no dispersion here, relaxed the lowest few of those, and each charge's shape at the next. r²SCAN+rVV10 also tried HSE06's lowest. rev-vdW-DF2 relaxed only r²SCAN+rVV10's lowest, or failing that HSE06's. Each of these three functionals has its own lattice, which is held. Forces were brought under 0.025 eV/Å. The charges from −2 to +2 were tried. The screened hybrid is a single point on HSE06's structure. It is r²SCAN with a share of exact exchange that follows the sheet's calculated screening, from 13% at short range to 100% at long range. Spin–orbit coupling is only in the values that name it, which are single points with any moment along the normal. Each listed charge's lowest state in the main cell was tested by our DFT code's search for lower electronic states. A charged cell is corrected to a lone defect by our own form of the dielectric-slab correction (after Komsa and others, Phys. Rev. X 4, 031044), with r²SCAN+rVV10's static polarisabilities and the far atoms' potentials.", "lab_check_and_known_error": "This kind missed its lab check for levels, sites and ionisation energies, and passed it for the type of doping. The levels were measured by tunnelling in Mo and W dichalcogenides on substrates, while these sheets are free, and are themselves uncertain by 0.1 to 0.35 eV. With spin–orbit shifts added, HSE06's one-electron levels missed 21 measured depths by 0.30 eV on average (14% of the gap, against a mark of 10%), mostly by being shallower, and ordered 87% of clearly different pairs rightly. Its charge transition levels missed 12 by 0.29 eV (15%), the screened hybrid's by 0.27 (14%), and both ordered only 55% rightly. HSE06 had the measured type of doping in 24 of 26 cases, and the site, shape or spin in 10 of 14, some of them measured on thicker crystals, and two hosts' ionisation energies missed by 3% on average. Before doubtful measurements were set aside those were 25 of 29, 10 of 15 and, for three hosts, 6%. No formation energy was checked against a measurement. In r²SCAN+rVV10, and mostly in Mo and W dichalcogenides, a cell about twice as large moved formation energies and levels by 0.02 eV on average (under 1% of the mean energy or gap), though a shallow carrier's can move by 0.2. In that functional VASP repeated 49 formation energies to 0.02 eV on average (0.7% of their mean size), and 99 levels to under 0.01 eV (0.3% of the gap). In 59 cases from across this kind, a search with three times the starts found an HSE06 state that was over 0.1 eV lower (4% of a typical gap) at 10 of 195 charges, by up to 0.85 eV, though at none in a Mo or W dichalcogenide.", "definitions": "A defect counts as named while its guests stay near their sites and no other atom leaves its own by most of a bond. Other defects of the same atoms, such as swaps, weren't searched in full. Charge transition levels are thermodynamic, between the lowest shapes and spins found at each charge, and include the weakly screened energy of charging a sheet in vacuum. Of the band gaps, only the screened hybrid's and G₀W₀'s have that energy too, so a level just beyond another method's edge (a negative depth) can be inside a free sheet's gap. The screened hybrid's depths can be a few tenths of an eV too large, as its gap is mostly wider than G₀W₀'s and lacks spin–orbit coupling. A substrate or a dielectric would narrow the gap, and make donors and acceptors shallower. A carrier spreads over the cell if its mean weight on the outer half of the atoms is over 60% of that on all. A charge that is only such a carrier isn't counted, and a method that doesn't hold a charge has no value for its levels. A defect that is positive at mid-gap acts as a donor, and one that is negative as an acceptor, while a neutral one may still be a deep trap. There two charges are given where a level lies within 0.1 eV, and a neutral defect's spread carrier counts as given up. The screening length is 2π times the in-plane polarisability. One-electron levels are Kohn–Sham eigenvalues above that method's valence band, aligned by the far atoms with no charge correction. They're among the ten bands on either side of the last filled one, less those that spread over the cell. Without spin or spin–orbit coupling each holds two electrons. HSE06's solid reservoirs have r²SCAN+rVV10's cells, which are scaled to its own minimum unless they hold layers, chains or molecules. In a limit that is rich in one of the host's elements, the monolayer sets the other's, and no further compound is considered. A method in which the monolayer is unstable against its elements has no such limits. Heights count from the bent sheet, and nearest atoms are in Å from the defect's middle, with z along the normal. Moments are Hirshfeld's. A small v is a vacancy.", "notes": ["At the charge +2, r²SCAN+rVV10 didn't hold a further hole at the defect.", "At the charge -2, HSE06 didn't hold a further electron at the defect."], "host_values": {"lattice_constants_Å": {"HSE06": [3.66], "r²SCAN+rVV10": [3.655], "rev-vdW-DF2": [3.683]}, "bonds_in_HSE06_Å": {"Sn–S": [2.56]}, "band_gap_eV": {"HSE06": 2.52, "screened hybrid": 3.58, "r²SCAN+rVV10": 1.95, "rev-vdW-DF2": 1.48, "r²SCAN+rVV10 with spin–orbit coupling": 1.96, "G₀W₀ from r²SCAN, on HSE06's structure": 3.38}, "valence_band_from_the_vacuum_eV": {"HSE06": -7.44, "screened hybrid": -8.03, "r²SCAN+rVV10": -7.11, "rev-vdW-DF2": -6.95, "r²SCAN+rVV10 with spin–orbit coupling": -7.11}, "static_screening_length_in_r²SCAN+rVV10_Å": 46.2, "carriers_trapped_by_the_perfect_sheet": {"about": "In the same cells and methods, the sheet with no defect was searched for a pair of holes or of electrons that traps itself, from joined atoms and broken bonds, and in HSE06 for a single carrier, from a few distortions. A positive depth means that they are lower trapped than in the band, and a negative one that the state is metastable. No barrier to trapping was calculated, and none of this was checked against a measurement.", "states": [{"carriers": "two holes", "structure_in_HSE06": "Of the host's atoms, these have drawn together: S–S from 3.66 to 2.11 Å. Of the host's atoms, these have drawn apart: S–Sn from 2.56 to 3.73 Å and S–Sn from 2.56 to 3.74 Å. The sheet bends by 0.2 Å across the cell.", "transition": "(+2/0)", "above_the_valence_band_eV": {"HSE06": 0.08, "screened hybrid": 0.51, "r²SCAN+rVV10": -0.37}}]}, "formation_energy_eV_per_formula_unit": {"HSE06": -1.36, "r²SCAN+rVV10": -1.38, "rev-vdW-DF2": -1.11}}, "formation_energy_when_neutral_eV": {"caution": "Some of these results are doubtful; see the notes after them.", "from solid I (Cmce) and α-S": {"HSE06": 0.98, "r²SCAN+rVV10": 0.93, "rev-vdW-DF2": 0.6}, "on the two limits": "They are lower bounds, since a guest's own compounds with the host's elements may form first, which can raise them by several eV.", "Sn-rich, with I from solid I (Cmce)": {"HSE06": 0.3, "r²SCAN+rVV10": 0.24, "rev-vdW-DF2": 0.04}, "S-rich, with I from solid I (Cmce)": {"HSE06": 0.98, "r²SCAN+rVV10": 0.93, "rev-vdW-DF2": 0.6}, "notes_on_the_results": {"caution": ["In rev-vdW-DF2 a carrier spreads over the cell, unlike in HSE06."]}}, "charge_with_the_Fermi_level_at_mid_gap": {"HSE06": "+1", "screened hybrid": "+1", "r²SCAN+rVV10": "+1", "rev-vdW-DF2": "+1"}, "charges_stable_within_the_gap": {"HSE06": [1, 0], "screened hybrid": [1, 0, -1]}, "charge_transition_levels": [{"transition": "(+1/0)", "caution": "Some of these results are doubtful; see the notes after them.", "from_the_vacuum_eV": {"HSE06": -5.43, "screened hybrid": -5.46, "r²SCAN+rVV10": -5.59, "rev-vdW-DF2": -5.87, "r²SCAN+rVV10 with spin–orbit coupling": -5.59}, "above_the_valence_band_eV": {"HSE06": 2.01, "screened hybrid": 2.56, "r²SCAN+rVV10": 1.52, "rev-vdW-DF2": 1.08, "r²SCAN+rVV10 with spin–orbit coupling": 1.52}, "below_the_conduction_band_eV": {"HSE06": 0.51, "screened hybrid": 1.02, "r²SCAN+rVV10": 0.43, "rev-vdW-DF2": 0.41, "r²SCAN+rVV10 with spin–orbit coupling": 0.43}, "notes_on_the_results": {"caution": ["In rev-vdW-DF2 a carrier spreads over the cell, unlike in HSE06."]}}, {"transition": "(0/-1)", "caution": "Some of these results are doubtful; see the notes after them.", "from_the_vacuum_eV": {"HSE06": -4.9, "screened hybrid": -4.9, "r²SCAN+rVV10": -5.01, "r²SCAN+rVV10 with spin–orbit coupling": -5.01}, "above_the_valence_band_eV": {"HSE06": 2.54, "screened hybrid": 3.13, "r²SCAN+rVV10": 2.1, "r²SCAN+rVV10 with spin–orbit coupling": 2.11}, "below_the_conduction_band_eV": {"HSE06": -0.02, "screened hybrid": 0.46, "r²SCAN+rVV10": -0.15, "r²SCAN+rVV10 with spin–orbit coupling": -0.15}, "notes_on_the_results": {"caution": ["The defect overlaps its images, so this value depends on the cell's size. In r²SCAN+rVV10 it moves by +0.20 eV from Γ to the zone's boundary."]}}], "agreement_of_the_methods": "HSE06, r²SCAN+rVV10 and rev-vdW-DF2 agree on the sign of the formation energy from the elements, and span 0.38 eV, or 39% of the largest. HSE06, screened hybrid, r²SCAN+rVV10 and rev-vdW-DF2 agree on its charge at mid-gap. From the vacuum, the 4 functionals' (+1/0) levels span 0.44 eV, or 17% of HSE06's gap. From the vacuum, the 3 functionals' (0/-1) levels span 0.11 eV, or 4% of HSE06's gap.", "states": [{"charge": 1, "method": "HSE06", "net_spin_μB": 0, "structure": "One I lies 0.61 Å outwards from a site of S, with 3 Sn at 3.08 Å.", "Bader_charges_e": ["I -0.40"], "one_electron_levels_in_the_gap_eV": {"HSE06": [], "r²SCAN+rVV10 with spin–orbit coupling": []}, "charge_correction_eV": 0.62, "nearest_atoms": ["I 0.00 0.00 2.11", "Sn 0.00 -2.26 0.04", "Sn -1.96 1.13 0.02", "Sn 1.96 1.13 0.02", "S -1.77 -1.03 -1.30", "S 1.77 -1.03 -1.30", "S 0.00 2.04 -1.31", "S -1.87 3.19 1.48", "S -1.83 -3.21 1.49", "S 1.87 3.19 1.48", "S -3.70 0.02 1.48", "S 1.83 -3.21 1.49", "S 3.70 0.02 1.48"]}, {"charge": 0, "method": "HSE06", "net_spin_μB": 1, "structure": "One I lies 0.65 Å outwards and 0.10 Å sideways from a site of S, with 3 Sn at 3.07 (×2) and 3.11 Å.", "largest_moments_μB": ["Sn 0.20", "S 0.09", "S 0.09", "S 0.08", "S 0.08", "I 0.05"], "Bader_charges_e": ["I -0.41"], "one_electron_levels_in_the_gap_eV": {"HSE06": ["2.02: up, filled, 60% on S, 34% on Sn, 6% on I"], "r²SCAN+rVV10 with spin–orbit coupling": ["1.76: filled"]}, "nearest_atoms": ["I 0.00 0.00 2.16", "Sn -2.02 1.16 0.10", "Sn -0.11 -2.21 0.03", "Sn 1.86 1.19 0.02", "S 1.69 -0.98 -1.31", "S -1.88 -1.06 -1.32", "S -0.02 2.16 -1.33", "S 1.75 -3.17 1.48", "S 3.62 0.07 1.48", "S 1.80 3.26 1.50", "S -1.92 -3.19 1.50", "S -1.94 3.34 1.55", "S -3.87 0.00 1.55"]}, {"charge": -1, "method": "HSE06", "net_spin_μB": 0, "structure": "One I lies 0.71 Å outwards and 0.27 Å sideways from a site of S, with 3 Sn at 3.06 (×2) and 3.18 Å.", "Bader_charges_e": ["I -0.43"], "one_electron_levels_in_the_gap_eV": {"HSE06": ["0.14: filled, 92% on S, 7% on Sn", "1.85: filled, 60% on S, 33% on Sn, 6% on I"], "r²SCAN+rVV10 with spin–orbit coupling": ["1.73 (×2): filled"]}, "charge_correction_eV": 0.56, "nearest_atoms": ["I 0.00 0.00 2.24", "Sn -2.13 1.23 0.23", "Sn 1.69 1.30 0.04", "Sn -0.28 -2.12 0.04", "S 1.54 -0.89 -1.30", "S -0.09 2.32 -1.33", "S -2.05 -1.08 -1.33", "S 1.60 -3.10 1.47", "S 3.49 0.16 1.47", "S 1.68 3.36 1.54", "S -2.07 -3.13 1.54", "S -2.07 3.59 1.65", "S -4.15 0.00 1.65"], "next_states_found": [{"higher_by_eV": {"HSE06": 0.15}, "net_spin_μB": 2, "structure": "One I lies 0.65 Å outwards from a site of S, with 3 Sn at 3.07 Å."}]}], "run_times": ["r²SCAN+rVV10 single point in our DFT code (36 atoms): 12 s on 4 vCPUs (AMD EPYC).", "r²SCAN+rVV10 rough relaxations of the search, up to eight in turn, in our DFT code, 19 runs (36 atoms): 20 to 2,811 s each on 4 vCPUs (AMD EPYC, Intel Xeon).", "relaxations with a learned potential, and not DFT (36 atoms): 4 s on one shared H100.", "relaxations with the learned potential PET-MAD, and not DFT (36 atoms): 80 s on 16 vCPUs (AMD EPYC).", "r²SCAN+rVV10 single point in our DFT code, 5 runs (108 atoms): 27 to 91 s each on 16 vCPUs (AMD EPYC, Intel Xeon).", "r²SCAN+rVV10 relaxation in our DFT code, 11 runs (108 atoms): 67 to 570 s each on 16 vCPUs (AMD EPYC, Intel Xeon).", "HSE06 single point in our DFT code (108 atoms): 14 s on one H100.", "HSE06 relaxation in our DFT code, 5 runs (108 atoms): 157 to 855 s each on 16 vCPUs (AMD EPYC, Intel Xeon).", "HSE06 relaxation in our DFT code, 2 runs (108 atoms): 12 to 17 s each on one H100.", "HSE06 relaxation in our DFT code, 2 runs (108 atoms): 17 to 20 s each on one H200.", "HSE06 search for a lower electronic state in our DFT code, 3 runs (108 atoms): 23 to 28 s each on one H200.", "r²SCAN+rVV10 search for a lower electronic state in our DFT code, 3 runs (108 atoms): 83 to 195 s each on 16 vCPUs (AMD EPYC, Intel Xeon).", "screened hybrid single point in our DFT code (108 atoms): 26 s on one H200.", "screened hybrid single point with a search for a lower electronic state in our DFT code, 3 runs (108 atoms): 33 to 70 s each on one H200.", "rev-vdW-DF2 single point in our DFT code (108 atoms): 23 s on 16 vCPUs (AMD EPYC).", "rev-vdW-DF2 relaxation with a search for a lower electronic state in our DFT code, 3 runs (108 atoms): 66 to 641 s each on 16 vCPUs (AMD EPYC, Intel Xeon).", "r²SCAN+rVV10 spin–orbit single point in our DFT code (108 atoms): 13 s on one H200.", "r²SCAN+rVV10 spin–orbit single point with a search for a lower electronic state in our DFT code, 3 runs (108 atoms): 10 to 21 s each on one H200."]}